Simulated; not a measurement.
{"formula": "Ba2SiO4", "space_group": "Pnma", "property": "refractive index and optical absorption", "method": {"name": "r²SCAN by independent particles, moved to HSE06's gap, without excitons, local fields, phonons or spin–orbit coupling", "program": "dft", "known_error": "In our tests on 54 crystals with direct gaps over 1.2 eV, it missed the refractive index measured below the gap by 3% on average, while Abbe numbers were about a quarter too high, and absorption near the edge was often only half the measured."}, "notes": ["The onsets share the error of HSE06's gap. In our tests on 19 crystals other than halides to which it gave over 6 eV, HSE06 missed the measured gap, mostly an edge of absorption, by 0.65 eV on average, and was usually too narrow.", "The remaining notes are on the crystal's structure and ground state.", "The gap in r²SCAN is typically 20 to 30% too narrow, by our tests."], "structure": {"cell": {"a": 7.521, "b": 5.802, "c": 10.257}, "sites": [["Ba", "4c", 0.0086, 0.25, 0.1943], ["Ba", "4c", 0.339, 0.25, 0.9155], ["Si", "4c", 0.272, 0.25, 0.5794], ["O", "4c", 0.1941, 0.25, 0.4291], ["O", "4c", 0.4885, 0.25, 0.584], ["O", "8d", 0.1928, 0.0189, 0.6498]], "relaxed_in": "r²SCAN", "starting_structure": "a guess, made by putting other elements into another crystal's structure, and relaxing or resizing it with learned potentials"}, "values": {"refractive_index_at_long_wavelengths": 1.79, "electronic_permittivity": 3.22, "refractive_index_at_589_nm": 1.82, "refractive_index_at_589_nm_by_polarisation": {"along a": 1.83, "along b": 1.81, "along c": 1.81}, "birefringence_at_long_wavelengths": 0.024, "birefringence_at_589_nm": 0.025, "abbe_number": 53, "onset_of_direct_absorption_at_1_per_μm_eV": 6.69, "onset_above_band_gap_eV": 0.27, "onset_of_direct_absorption_at_10_per_μm_eV": 7.01, "direct_absorption_at_589_nm_per_μm": 0, "efficiency_of_an_ideal_solar_cell_0.5_μm_thick_by_direct_absorption_percent": 0.0}, "measured": ["Measured: refractive index 1.83 (at 589 nm, greatest principal value, immersion).", "Measured: refractive index 1.83 (at 589 nm, greatest principal value).", "Measured: refractive index 1.81 (at 589 nm, least principal value)."], "ground_state": {"method": "r²SCAN", "program": "dft", "energy_above_hull_meV_per_atom": 0, "magnetic_order": "none"}, "notes_on_the_results": {"notes": ["Every transition is moved up by 1.02 eV, which makes the least direct gap 6.42 eV, as in HSE06. That is also its band gap.", "The transition across r²SCAN's least direct gap, at Γ, is weak: its Kane energy 2|p|²/m is 0.32 eV, as a mean over polarisations (0.97 along a, 0.00 along b and 0.00 along c). The first transition at that point whose mean Kane energy is 1 eV or more lies 0.30 eV higher.", "Some polarisation reaches 1 per μm at 6.56 eV, and at 6.79 eV all of them do, a spread of 0.23 eV. By axis, it is first reached at 6.56 eV along a, 6.79 eV along b and 6.67 eV along c.", "Up to 13 eV, the mean ε₂, smoothed, has a peak of 4.1 at 8.8 eV.", "The remaining notes are on the crystal's structure and ground state.", "The crystal's relaxation began in space group P2_1/c with 28 atoms in the primitive cell, and ended within 0.03 Å of the higher symmetry of space group Pnma."]}, "run_times": {"this_property": ["HSE06 single point with band energies (28 atoms, 18 k-points, bands at 1 k-point): 21 s on 16 vCPUs (AMD EPYC).", "r²SCAN single point with independent-particle optics (28 atoms, 40 k-points, 132 empty bands): 43 min on 4 vCPUs (AMD EPYC).", "r²SCAN single point with independent-particle optics (28 atoms, 40 k-points, 1 k-point for the optics, 97 empty bands): 13 s on 16 vCPUs (AMD EPYC).", "Together these used 3.0 vCPU-hours."]}}